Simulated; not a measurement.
{"formula": "Y2Pd3Ga5", "space_group": "Ibam", "property": "relaxed structure and formation energy", "method": {"name": "r²SCAN", "program": "dft", "known_error": "On alloys and other crystals with few anions or none in our tests, it missed measured formation enthalpies by 0.05 eV per atom and volumes by 1.5% on average. Its competing phases and elements may have used any of our builds. Put on one zero, their energies agreed within 0.13 meV per atom in nine of ten, but about one magnetic run in fifty ended in another state."}, "notes": ["A learned potential took the relaxation's first steps, and DFT finished it. No distortion of lower symmetry was looked for, except any that an order of spins or orbitals brings, so the crystal may be unstable against one.", "The hull is built from a list of measured and predicted phases of these elements, in the same method. Most of those were relaxed by a learned potential and then loosely by DFT, which in a few left the potential's cell as it was.", "In our tests the cohesive energies of 22 transition metals missed by 0.4 eV per atom on average, and a compound carries its elements' errors in proportion.", "The states at the Fermi level are averaged over about 0.1 eV.", "A label such as Pd1 counts that element's sites, in the structure's order.", "The formation energy is relative to hcp Y (ferromagnetic in r²SCAN, unlike the real metal; the moments lower that metal by about 40 meV per Y atom), fcc Pd (ferromagnetic in r²SCAN, unlike the real metal; the moments lower that metal by about 10 meV per Pd atom) and α-Ga.", "Our list of phases has no other structure of this formula, so none was compared."], "values": {"formation_energy_eV_per_atom": -0.82, "energy_above_hull_meV_per_atom": 0, "cohesive_energy_eV_per_atom": 4.29, "band_gap_eV": 0.0, "states_at_fermi_level_per_eV_per_atom": 0.45, "unenhanced_sommerfeld_coefficient_mJ_per_K2_per_mol_of_atoms": 1.06, "density_g_per_cm3": 7.71, "volume_Å3_per_atom": 18.2, "magnetic_order": "none", "dimensions_of_bonding": 3, "is_polar": false, "nearest_neighbours_Å": {"Pd–Ga": 2.47, "Y–Ga": 3.08}, "neighbours": {"Y": "10 Ga at 3.08 to 3.38 Å and 4 Pd (2 at 3.14, 1 at 3.26 and 1 at 3.28 Å)", "Pd1": "6 Ga (4 at 2.54 and 2 at 2.64 Å) and 2 Pd at 2.84 Å", "Pd2": "5 Ga (1 at 2.47, 2 at 2.51 and 2 at 2.53 Å) and 4 Y (2 at 3.14, 1 at 3.26 and 1 at 3.28 Å)", "Ga1": "4 Pd at 2.51 Å, 2 Ga at 2.84 Å and 4 Y at 3.22 Å", "Ga2": "3 Pd (2 at 2.53 and 1 at 2.64 Å), 4 Ga (2 at 2.62 and 2 at 2.84 Å) and 4 Y (2 at 3.23 and 2 at 3.32 Å)", "Ga3": "3 Pd (1 at 2.47 and 2 at 2.54 Å), 2 Ga at 2.62 Å and 4 Y (2 at 3.08, 1 at 3.19 and 1 at 3.38 Å)"}, "lowest_mixture_of_other_formulas": [{"formula": "YPdGa2", "space_group": "Cmcm", "share_of_atoms": 0.8, "formation_energy_eV_per_atom": -0.857, "structure_is_from": "the Materials Project"}, {"formula": "PdGa", "space_group": "P2_13", "share_of_atoms": 0.2, "formation_energy_eV_per_atom": -0.656, "structure_is_from": "the Materials Project"}], "energy_above_that_mixture_meV_per_atom": -4}, "structure": {"cell": {"a": 10.124, "b": 12.653, "c": 5.684}, "sites": [["Y", "8j", 0.2266, 0.3609, 0], ["Pd", "4a", 0, 0, 0.25], ["Pd", "8j", 0.0952, 0.6444, 0], ["Ga", "4b", 0.5, 0, 0.25], ["Ga", "8g", 0, 0.2086, 0.25], ["Ga", "8j", 0.168, 0.0982, 0]], "relaxed_in": "r²SCAN", "before_relaxation": {"source": "a calculated one from the Alexandria database", "space_group": "Ibam", "cell": {"a": 10.173, "b": 12.817, "c": 5.718}, "sites": [["Y", "8j", 0.2257, 0.359, 0], ["Pd", "4a", 0, 0, 0.25], ["Pd", "8j", 0.0933, 0.6458, 0], ["Ga", "4b", 0.5, 0, 0.25], ["Ga", "8g", 0, 0.2067, 0.25], ["Ga", "8j", 0.171, 0.0948, 0]]}}, "notes_on_the_results": {"notes": ["The relaxed crystal is itself among the listed phases, one from Alexandria.", "No lower state came from starting with parallel spins."]}, "run_times": {"relaxation_and_ground_state": ["The learned potential PET-MAD, first guess at the structure, which DFT may not use (20 atoms): 17 s on 4 vCPUs (AMD EPYC).", "r²SCAN single point, 2 runs (20 atoms): 31 s (96 k-points, light settings) and 64 s (32 k-points, spin-polarised) on 4 vCPUs (Intel Xeon).", "r²SCAN single point, 3 runs (20 atoms): from 10 s to 19 s (both of those: 96 k-points, spin-polarised, light settings) on 16 vCPUs, summing to 43 s.", "r²SCAN relaxation (20 atoms, 135 k-points, 5 steps): 24 s on 16 vCPUs (Intel Xeon).", "r²SCAN single point with band energies (20 atoms, 144 k-points, bands at 122 k-points): 35 s on 16 vCPUs (Intel Xeon).", "Together these used 35 vCPU-minutes."]}}